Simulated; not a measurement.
{"formula": "Nd3MnAlS7", "space_group": "P6_3", "property": "surface energy and band edges", "of": {"face": "(1 0 -1 1)", "terminations": ["S, with Nd at 0.36 Å beneath it as cut", "S, with S at 0.24 Å and S at 0.97 Å beneath it as cut"]}, "method": {"name": "r²SCAN on a slab", "program": "our DFT code"}, "notes": ["The cut isn't flat, but goes round some atoms.", "The slab's two sides differ, so its energy and stress are their means, and any pair of numbers is in the order of the terminations.", "The slab is bare and stoichiometric. A learned potential (PET-OMat) chose its cut.", "The remaining notes are on the crystal's structure and ground state.", "Nd is calculated as trivalent, with its 4f electrons held in the core, so their moment and levels are left out. Its PAW file is pslibrary's, regenerated with an added f projector that was set by agreement with VASP.", "r²SCAN can choose the wrong magnetic order, or give one to a crystal that really has none."], "caution": "Some of these results are doubtful; see the notes after them.", "values": {"mean_surface_energy_J_per_m2": null, "ionisation_energy_eV": null, "electron_affinity_eV": null}, "structure": {"cell": {"a": 10.009, "c": 6.146}, "sites": [["Nd", "6c", 0.1466, 0.3774, 0], ["Mn", "2a", 0, 0, 0.3016], ["Al", "2b", "1/3", "2/3", 0.4213], ["S", "2b", "1/3", "2/3", 0.783], ["S", "6c", 0.0951, 0.2373, 0.565], ["S", "6c", 0.0981, 0.5776, 0.2735]], "relaxed_in": "r²SCAN", "starting_structure": "a calculated one from the Materials Project", "slab": {"atoms": 96, "thickness_A": 20.1, "surface_cell": {"a": 10.01, "b": 11.75, "gamma": 64.8}}}, "ground_state": {"method": "r²SCAN", "program": "our DFT code", "energy_above_hull_meV_per_atom": 0, "magnetic_order_without_4f_moments": "antiferromagnetic"}, "notes_on_the_results": {"notes": ["As cut, the slab has an electric field inside, from a polar cut or from charge that passes between its sides, and it wasn't relaxed. Another termination of this face needn't have one. Such a field tilts a slab's levels, and makes its energy depend on its thickness. So its figures are unreliable, and none is given as a value.", "The cut breaks 9.4 Nd–S (2.84 to 3.04 Å), 2.8 Mn–S (2.63 Å) and 0.9 Al–S (2.22 Å) bonds per nm², besides 3.8 Nd–S (3.68 Å) and 0.9 Mn–Mn (3.07 Å) contacts, for the two new faces together.", "The remaining notes are on the crystal's structure and ground state.", "Without a U, the gap in r²SCAN of a compound with moments on an open d shell can be several times too narrow."], "on_the_method": {"known_error": "None applies, since it gives no value."}}, "run_times": {"this_property": ["The learned potential PET-OMat, first guess at the structure, which DFT may not use (24 atoms): 12 s on 4 vCPUs (AMD EPYC).", "The learned potential PET-OMat, screening and relaxations of candidate slabs, 6 runs: from 72 s (at most 96 atoms, 1 face) to 6.6 min (at most 96 atoms, 13 faces) on 16 vCPUs (AMD EPYC), summing to 16 min.", "Our DFT code, r²SCAN single point, 21 runs (spin-polarised): from 23 s (24 atoms, 28 k-points) to 24 min (96 atoms, 30 k-points, cell with vacuum) on 16 vCPUs (AMD EPYC), summing to 81 min.", "Our DFT code, r²SCAN single point, 3 runs (24 atoms, spin-polarised): from 22 s (16 k-points) to 47 s (24 k-points) on 4 vCPUs (AMD EPYC), summing to 1.7 min.", "Our DFT code, r²SCAN relaxation in a fixed cell, 6 runs (spin-polarised, cell with vacuum): from 53 s (48 atoms, 6 k-points, 6 steps) to 4.4 min (96 atoms, 6 k-points, 7 steps) on 16 vCPUs (AMD EPYC), summing to 15 min.", "Our DFT code, r²SCAN single point with band energies, 3 runs (spin-polarised, cell with vacuum): from 2.9 min (72 atoms, 8 k-points, bands at 17 k-points) to 6.6 min (96 atoms, 8 k-points, bands at 17 k-points) on 16 vCPUs (AMD EPYC), summing to 16 min.", "Our DFT code, r²SCAN single point with band energies (24 atoms, 16 k-points, bands at 1 k-point, spin-polarised): 21 s on 4 vCPUs (AMD EPYC).", "Our DFT code, HSE06 single point with band energies (24 atoms, 16 k-points, bands at 2 k-points, spin-polarised): 7.1 min on 16 vCPUs (AMD EPYC).", "Our DFT code, HSE06 single point (48 atoms, 4 k-points, spin-polarised, cell with vacuum): 47 min on 16 vCPUs (AMD EPYC).", "Our DFT code, HSE06 single point (72 atoms, 2 k-points, spin-polarised, cell with vacuum): 38 min on 32 vCPUs (AMD EPYC).", "Our DFT code, HSE06 single point, unfinished (72 atoms, 4 k-points, spin-polarised, cell with vacuum): 5.0 h on 32 vCPUs (AMD EPYC).", "Together these used 229 vCPU-hours.", "These runs were for 6 cuts of its faces together."]}}